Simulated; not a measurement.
{"formula": "PdAu2Bi", "space_group": "P4/mmm", "property": "Bader charges", "method": {"name": "r²SCAN, with Bader's analysis of the density", "program": "our DFT code", "known_error": "In our tests on over 100 crystals, our DFT code's and VASP's mean charges of an element differed by 0.01 e in the median, and by about 0.3 e at most, in perchlorates, where our DFT code's match a calculation with all the electrons."}, "notes": ["A Bader charge is not an oxidation state: in a salt it's usually smaller, and in an alloy it also counts how the atoms share the space.", "Our own script averages the atoms' charges, and gives any maximum of the density on a bond between two like atoms of a non-metal or metalloid to those atoms.", "Electrons between the atoms, as in an electride, count as an atom's unless the density has a maximum there.", "The values leave out spin–orbit coupling."], "values": {"mean_charges_e": {"Pd": -0.03, "Au": -0.36, "Bi": 0.75}, "mean_basin_volumes_Å3": {"Pd": 17.4, "Au": 20.6, "Bi": 20.3}}, "structure": {"cell": {"a": 3.719, "c": 5.702}, "sites": [["Pd", "1a", 0, 0, 0], ["Au", "2h", 0.5, 0.5, 0.2354], ["Bi", "1b", 0, 0, 0.5]], "relaxed_in": "r²SCAN", "starting_structure": "a calculated one from the Alexandria database"}, "ground_state": {"method": "r²SCAN", "program": "our DFT code", "energy_above_hull_meV_per_atom": 129, "magnetic_order": "none"}, "run_times": {"this_property": ["Our DFT code, r²SCAN single point with Bader charges (4 atoms, 2,592 k-points): 12 s on 4 vCPUs (AMD EPYC)."]}}